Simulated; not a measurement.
{"film": "W", "face": "W(110)", "precursor": "W(C6H6)2", "co_reactants": ["N2O"], "abbreviations": {"C6H6": "benzene, C6H6"}, "about": "A calculated cycle of thermal atomic layer deposition (ALD), in growth on one face of the film itself, so it says nothing of nucleation on another material. Its values are calculated, and use a measurement only where they say so. The precursor and the process may never have been tried, and volatility wasn't calculated. * marks an adsorbed species, (g) a gas and (s) a solid. Formulas show which atoms are joined, and no multiple bonds.", "caveat": "In rev-vdW-DF2's tests of this slab with Cl, CO and an adatom, a finer k-mesh than the energies' moved an energy of adsorption by up to 0.04 eV (2.1%), a wider cell (where the site was the same) by 0.010 eV (0.5%), and more held layers by 0.02 eV (0.8%), where the percentages are of those energies' mean size.", "series": ["Thermal ALD on W(110) with N2O, in which the metal's precursor changes", "Thermal ALD on W(110) from W(C6H6)2, in which the co-reactant changes", "Thermal ALD from W(C6H6)2 and N2O, in which the film or its face changes"], "conditions": "W(C6H6)2 at 10 Pa for 2 s, then N2O at 100 Pa for 10 s, each followed by 5 s in vacuum.", "method": {"slab": "The slab was cut from the crystal at rev-vdW-DF2's lattice (a = 3.172 Å), and is 6.7 Å thick, with its lowest 50% of atoms held.", "dft": "Plane-wave PAW DFT in our DFT code. Each adsorbed fragment and each step was calculated alone on a slab about 11 to 14 Å wide. Learned potentials proposed poses and paths, and rev-vdW-DF2 gave the structures and the adsorbates' harmonic vibrations. r²SCAN+rVV10, optB88-vdW and RPBE are single points on those. optB88-vdW is close kin to rev-vdW-DF2, so their agreement shows little. RPBE has no dispersion, and can leave a molecule unbound on those structures, which acts as a false barrier to its landing, so its kinetics means little for bulky precursors.", "network": "The steps were listed by rule: the loss of each ligand, the scissions of small fragments, chosen transfers of H and of ligands, and the ways to volatile products. A step outside that list may be faster. A metal complex or silane that any of our cycles doses is taken only in the pose in which it lands, even where a step makes it on the face. Some have a form that is lower by 0.2 to about 2 eV, so such a step can be far too slow. A larger ligand breaks down only by the one or two routes that a rough search with the learned potential PET-MAD found easiest, and takes H in one order. That choice matters: for one Ru precursor, adding other cycles' carbon fragments cut the growth 7 to 600 times, and the precursor's own deposition thousands of times.", "rates": "Harmonic transition-state theory, on the adsorbates' own modes less a saddle's lowest, with those under 50 cm⁻¹ raised to that, and ideal gases with their full entropy. There's no tunnelling, and equivalent paths count once. Diffusion and a molecule's landing in its adsorbed state are assumed to have no barrier. An atom joins or leaves a solid, with no barrier, as a bare adatom. On a flat face a lone one usually lies well above the solid, so the last ligand may leave more easily at a real step or island. A metal atom can also do so with one of the face's O, as at a kink, and in a further run with one halogen. Either can give etching, which may or may not be real. Where DFT's layers of a compound film's own elements, or of Al or Zn, gather into islands, atoms also pass straight between those and the solids, which can speed etching as well as growth, though a step's values are a lone adatom's. Other atoms first have to leave theirs.", "simulation": "Our own mean-field rate equations, with 15 sites a nm² and nothing fitted to measurements, ran from the clean face for up to 100 cycles. Residues can go on building up for thousands, so even a growth that isn't marked as still changing may later fall, or stop. By-products never return, one with a metal, Si or B but no C or H leaves no faster than its vapour pressure in that functional allows (where it isn't also a reactant, and the calculated solids and 100 Pa of O2 can make it up; RPBE's is often many powers of ten above the others', and can give false etching), and the face keeps its structure. In a cycle, residues stay on top and block the face, and a solid that their chemical potentials favour is only noted. The precursor was also run by itself, on the steps that all its cycles on this face share, and once more with its metal's carbides, nitrides, oxides and phosphides free to grow and one atomic layer of the film within reach. Any carbon of its own can also become graphite, with no barrier, in a third such run, and in no other. In those three its own O, and its N except on a nitride, are crowded as its other fragments are. No other solid has a surface of its own, so the model can miss the growth of an oxide that ends a real window. The cycles ended sooner only where they repeated exactly, or were very slow to integrate. Any others are marked as still changing if their deposit varied by over 5% plus 0.005 atoms a nm² in the last 30, unless they swing. A swing's mean can depend on the time steps. Bare foreign adatoms that are under 1e-20 a site name no solid, unless the face also holds islands of them, or bare carbon chains.", "crowding": "A fragment's binding weakens as in DFT's layers of it, or of one with the same two or more atoms other than H, and steeply beyond the densest, which a small cell can make too sharp for a large ligand. Any other, and NH3, is raised by the layer's spreading pressure times its van der Waals footprint, and if it's volatile by at most its binding. Any attraction in DFT's layers is left out, unless single atoms gather into islands. A gas with a calculated vapour pressure counts as volatile above 1e-4 Pa, a sharp switch that can itself start or stop the growth. Only this cycle's own layers lend their curves, so another cycle on this face may crowd the same fragment differently. A molecule that may lie on top of the layer takes almost no room, so one that evaporates slowly can pile up past a layer. A metal complex's saddle is raised as its reactants are, and any other by the mean of its two sides. There are no hydrogen bonds between unlike species, so NH3 and H2O are hindered too much. In 5678 of our rev-vdW-DF2 calculations of a fragment or a saddle in a layer of another, made after this rule was chosen, the mean rise was 0.52 eV, and 0.80 eV by this rule, whose mean error was 0.50 eV (77% of the rises' mean size). 40% of those layers were of O, CO, Cl or F, and 75% on pure metals. A full layer can jam, since a step's products need their whole size in it, which can give a false lack of growth. Growth can be very sensitive to those sizes: making one residue 7% smaller cut one cycle's a hundredfold, and giving fragments that differ only in H their own sizes, in place of one, moved some onsets by over 200 K, in several functionals alike. The model also assumes that H crowds only H, that bare metal atoms crowd only each other, that a co-reactant's own O, N, halogen, Si, B, Al or Zn species crowd only each other (but for O beside a halide or oxide precursor), and that all the rest crowd each other. In DFT's layers those groups do crowd each other. The assumption stands in for a real layer's defects and for reactions on top of it, so the groups' amounts can add up to more than a real face holds. One further run has a single group. Where a layer was calculated in two cells, and its lone fragment binds more strongly in the wider one than in the narrower, that gain is left out, as is any smaller repulsion."}, "checks_against_measurements": ["This model missed our pass mark against published processes (70% of each outcome right, and temperatures within 50 K, better than guessing their median and 75% in order). So did an earlier version, whose cases guided its changes. It ran at its own doses, on flat faces, and is fitted to no case, but wasn't built blind to any. Growth counted, self-limited or not, at any temperature that the paper tried, unless one foreign solid stayed favoured. The figures are rev-vdW-DF2's. Its new cases are too few for a pass. Of 6 processes that grew the metal, it grew it in 3, but all of those are just old cases with one more dose. In 6 that grew an oxide or a nitride, it grew no metal, but nothing else either. For 7 precursors, its temperatures of decomposition were a mean 219 K from the published ones (42% of the absolute temperature; +162 K with its sign), or 120 K (23%; +40 K) if their carbon can become graphite, against 85 K for guessing their median. Many of the published ones are only upper bounds, and one is disputed. On the old cases, which are no test of the changes, it grew the metal in 19 of the 24 that did (RPBE in 4, and rev-vdW-DF2 in 2 if every adsorbate crowds every other), and wrongly in 3 of the 11 that didn't. It was off by 78 K (16%; +58 K) in 18 lowest reported temperatures of growth, against 47 K for guessing, and by 267 K (50%; +255 K) in 8 of decomposition, or 126 K (24%; +37 K) with graphite, against 86 K. Temperatures outside 50 to 650 °C count as those ends, and without graphite 9 of the 15 precursors didn't decompose below 650 °C. Most of the processes that grew the metal burn the ligands of Ru, Rh or Ir, and none confirms the model's growth from a chloride, or of a silicide or an aluminide.", "The model also missed our pass mark on published processes for Co, Cu, Ni, Pt, W and four nitrides, with no silicide or aluminide among them. They were listed beforehand, but the model was then changed after runs on closely related cycles, and a few weren't calculated. In rev-vdW-DF2 it grew the metal in 13 of 15 that did (7 if every adsorbate crowds every other, and 4 in RPBE), though two of those were only a Cu precursor's own decomposition. The count stayed at 13 until more of nitrogen's steps were added, which made it 14, but that came after these results had been seen, so the gain is no test. It grew the metal in just 2 of 12 more that had been set aside as poorer tests. It grew a conducting nitride in 2 of 10 that did, and only from 450 °C. Of 28 that gave an oxide, another nitride or nothing, it wrongly grew the conductor in 11 (4 with that crowding), and nothing in 14. With O₂ or O₃ as the only co-reactant, all 12 processes of Co, Cu, Ni and W really gave oxides, but it gave the metal in 7. It was off by a mean 122 K (23% of the absolute temperature; +89 K with its sign) in 11 lowest reported temperatures of growth, most of all on the nitrides, against 79 K for guessing their median. In 11 temperatures of decomposition, many only bounds and none on Cu or Ni, it was off by 264 K (51%; +264 K), or 135 K (26%; +84 K) with graphite, against 66 K. Those figures count as 650 °C the 2 that didn't grow below that, and the 7 that didn't decompose (1 with graphite).", "Against the tabulated enthalpies of 26 whole reactions of 12 precursors (halides, carbonyls and RuO₄), for each molecule of precursor, the mean absolute error was 1.57 eV (47% of the mean size) in rev-vdW-DF2, 1.59 (47%) in r²SCAN+rVV10, 1.94 (57%) in optB88-vdW and 1.76 (52%) in RPBE. Every one was too far uphill in every method, so the methods' spread doesn't show this error. VASP repeated three of them in all but RPBE, and was a further 0.05 to 0.36 eV uphill (2% to 13% of the error). In rev-vdW-DF2, 93 differences between them of over 0.3 eV (5.1 on average) were 15% off, and 95% had the right sign. So rev-vdW-DF2 missed our pass mark (0.5 eV and 15%). For 3 that burn two precursors' ligands, the mean absolute error was 5.53 eV (8.9% of the mean size) in rev-vdW-DF2, 4.46 (7.1%) in r²SCAN+rVV10, 5.67 (9.1%) in optB88-vdW and 4.88 (7.8%) in RPBE. So rev-vdW-DF2 missed our pass mark (the same).", "Against 15 barriers of small molecules on Ru, Rh, Ir and NiAl, derived from measurements (three are those of functionals that match molecular beams, one of them RPBE), the mean absolute error was 0.41 eV (46% of the mean size) in rev-vdW-DF2, 0.50 (55%) in r²SCAN+rVV10, 0.35 (39%) in optB88-vdW and 0.16 (18%) in RPBE. On average rev-vdW-DF2 put the 7 from the gas 0.56 eV (77%) too low, the 5 splittings on the surface 0.29 eV (31%) too low and the 3 recombinations 0.28 eV (22%) too high. In rev-vdW-DF2, 29 differences between them of over 0.2 eV (0.87 on average) were 58% off, and 86% had the right sign. So rev-vdW-DF2 missed our pass mark (0.2 eV and 25%, with differences under 50% off and 85% right in sign). RPBE met it. Trends between faces are barely tested. No measured case had a halogen, a precursor or a large ligand, or was on Mo or a silicide.", "Against 9 binding energies of H, O and small molecules on Ru, Rh and Ir, derived from measurements, the mean absolute error was 0.33 eV (29% of the mean size) in rev-vdW-DF2, 0.49 (43%) in r²SCAN+rVV10, 0.33 (29%) in optB88-vdW and 0.29 (25%) in RPBE. In rev-vdW-DF2, all of them were too strong. RPBE's error is mostly that of NH₃ and two alkanes, which it binds too weakly or not at all. In rev-vdW-DF2, 7 differences between them of over 0.2 eV (0.61 on average) were 25% off, and 100% had the right sign. So rev-vdW-DF2 missed our pass mark (0.2 eV and 25%, with differences under 50% off and 85% right in sign). Trends between faces are barely tested. No measured case had a halogen, a precursor or a large ligand, or was on Mo or a compound."], "this_network": {"fragments": 82, "steps": {"with a saddle": 135, "with no saddle on their lowest proposed path": 1, "with an estimated top": 5}, "layers": 17}, "how_steps_are_given": "Each functional's list is the reaction energy and the barrier (electronic, in eV), and log10 of the rate constant per second at 200, 300 and 400 °C. All are for the bare face, and count from reactants that lie apart, so crowding changes them. A rate is the constant times each reactant's coverage, and a landing's is for one site at its dose's pressure. The bonds and the prefactor are rev-vdW-DF2's, and the prefactor goes with the electronic barrier at 300 °C. The lists of fastest steps rank only scissions, chosen transfers and desorption, and not additions or most other reverse steps, which may be faster.", "cycle": {"simulation": "rev-vdW-DF2's at 400 °C", "outcome": "self-limited growth", "its last cycle's balance for each W atom, to two figures, without traces but with side reactions, which an endless supply of gas can make huge": "W(C6H6)2(g) + 8300 N2O(g) → W(s) + 0.97 C6H6(g) + 5.8 CO2(g) + 0.38 CO(g) + 3.1 H2(g) + 8300 N2(g) + 4200 O2(g)", "route": "One closed route along that cycle's net flows, for one unit of W. Others run beside it, so its net reaction needn't be the balance.", "net": {"reaction": "W(C6H6)2(g) + 12 N2O(g) → W(s) + C6H6(g) + 6 CO2(g) + 3 H2(g) + 12 N2(g)", "electronic energy, and free energy at 200, 300 and 400 °C with each gas at 1 bar, in eV": {"rev-vdW-DF2": [-29.38, -36.56, -37.85, -39.16], "r²SCAN+rVV10": [-30.67, -37.85, -39.14, -40.45], "optB88-vdW": [-30.62, -37.8, -39.09, -40.4], "RPBE": [-30.83, -38.01, -39.3, -40.61]}, "agreement": "The functionals agree on the sign at 300 °C, where they differ by up to 1.45 eV, or 4% of its mean size.", "by_other_methods": {"about": "Enthalpy at 298 K, partly from measurement. The gases and the solid's free atoms are in each method, in Gaussians, with rev-vdW-DF2's vibrations. The atoms condense by their elements' measured enthalpies of sublimation (CRC Handbook, 2000), and a compound forms from its elements in rev-vdW-DF2. It has no spin–orbit coupling, whose lowering of a heavy atom would put deposition further downhill. No rate or simulation uses it. Against the tabulated enthalpies of 12 reductions of gaseous halides and oxides by H₂, the mean absolute error was 0.46 eV (20% of the mean size) in ωB97M-V, 0.55 (23%) in ωB97M(2) and 0.35 (15%) in CCSD(T). So ωB97M-V missed our pass mark (0.5 eV and 15%). On the 26 reactions by which the slabs' methods were checked, the mean absolute error was 0.72 eV (21% of the mean size) in ωB97M-V, 0.85 (25%) in ωB97M(2) and 0.32 (9.4%) in CCSD(T). On the 3 that burn ligands, the mean absolute error was 1.68 eV (2.7% of the mean size) in ωB97M-V, 1.68 (2.7%) in ωB97M(2) and 0.32 (2.1%) in CCSD(T) (on the 1 that gave a value). No scored case had Rh or Ir.", "enthalpy_at_25_°C_eV": {"CCSD(T)": -38.2, "ωB97M-V": -38.68, "ωB97M(2)": -37.22}}}, "doses": [{"dose": "W(C6H6)2", "sum": "W(C6H6)2(g) → W(s) + C6H6(g) + 3 H2(g) + 3 C2*", "steps": [{"step": "W(C6H6)2(g) → W(C6H6)2*", "rev-vdW-DF2": [-1.89, 0.0, 3.6, 3.6, 3.6], "r²SCAN+rVV10": [-2.2, 0.0, 3.6, 3.6, 3.6], "optB88-vdW": [-1.69, 0.0, 3.6, 3.6, 3.6], "RPBE": [-0.03, 0.0, 1.2, 1.1, 1.2]}, {"step": "W(C6H6)2* → W(cyclo[CCHCHCHCHCH])(C6H6)* + H*", "rev-vdW-DF2": [-4.67, 0.62, 7.3, 8.2, 8.9], "r²SCAN+rVV10": [-5.17, 0.58, 7.7, 8.6, 9.2], "optB88-vdW": [-4.54, 0.68, 6.7, 7.7, 8.4], "RPBE": [-3.76, 0.66, 7.0, 7.9, 8.6], "bonds_at_the_saddle": "C–H 1.58 Å", "log10_prefactor": 13.7}, {"step": "W(cyclo[CCHCHCHCHCH])(C6H6)* → W(C6H6)* + cyclo[CCHCHCHCHCH]*", "rev-vdW-DF2": [0.29, 0.99, 2.4, 4.4, 5.8], "r²SCAN+rVV10": [0.24, 1.16, 0.7, 3.0, 4.6], "optB88-vdW": [0.33, 0.84, 4.1, 5.8, 7.0], "RPBE": [0.33, 0.49, 7.8, 8.9, 9.6], "bonds_at_the_saddle": "W–C 3.14 Å", "log10_prefactor": 13.2}, {"step": "W(C6H6)* → W* + C6H6*", "rev-vdW-DF2": [-0.04, 0.43, 8.0, 8.9, 9.5], "r²SCAN+rVV10": [-0.08, 0.52, 6.9, 8.0, 8.8], "optB88-vdW": [-0.1, 0.33, 9.0, 9.7, 10.2], "RPBE": [-0.19, 0.36, 8.7, 9.5, 10.0], "bonds_at_the_saddle": "W–C 3.37 Å", "log10_prefactor": 12.6}, {"step": "C6H6* → C6H6(g)", "rev-vdW-DF2": [2.53, 2.53, -10.4, -5.7, -2.4], "r²SCAN+rVV10": [2.95, 2.95, -14.9, -9.3, -5.5], "optB88-vdW": [2.29, 2.29, -7.8, -3.5, -0.6], "RPBE": [0.97, 0.97, 6.2, 8.0, 9.3], "log10_prefactor": 16.6}, {"step": "cyclo[CCHCHCHCHCH]* → CHCHCHCHCCH*", "rev-vdW-DF2": [-1.36, 0.68, 6.4, 7.5, 8.3], "r²SCAN+rVV10": [-1.63, 0.62, 7.0, 8.0, 8.8], "optB88-vdW": [-1.19, 0.76, 5.5, 6.8, 7.7], "RPBE": [-1.3, 0.73, 5.8, 7.0, 7.9], "bonds_at_the_saddle": "C–C 1.99 Å", "log10_prefactor": 13.5}, {"step": "CHCHCHCHCCH* → CHCCHCHCCH* + H*", "rev-vdW-DF2": [-1.1, 0.47, 8.9, 9.7, 10.2], "r²SCAN+rVV10": [-1.24, 0.48, 8.9, 9.7, 10.2], "optB88-vdW": [-1.13, 0.5, 8.7, 9.5, 10.0], "RPBE": [-1.23, 0.54, 8.2, 9.1, 9.8], "bonds_at_the_saddle": "C–H 1.46 Å", "log10_prefactor": 13.9}, {"step": "CHCCHCHCCH* → CHCCHCHC* + CH*", "rev-vdW-DF2": [-0.09, 1.0, 3.0, 4.8, 6.1], "r²SCAN+rVV10": [-0.24, 0.99, 3.1, 4.9, 6.2], "optB88-vdW": [-0.05, 1.05, 2.4, 4.3, 5.7], "RPBE": [-0.01, 1.13, 1.5, 3.6, 5.0], "bonds_at_the_saddle": "C–C 2.05 Å", "log10_prefactor": 13.6}, {"step": "CHCCHCHC* → CCHCHC* + CH*", "rev-vdW-DF2": [-0.34, 0.93, 4.2, 5.8, 7.0], "r²SCAN+rVV10": [-0.53, 0.94, 4.1, 5.8, 6.9], "optB88-vdW": [-0.33, 0.95, 4.0, 5.7, 6.9], "RPBE": [-0.42, 0.95, 4.0, 5.7, 6.9], "bonds_at_the_saddle": "C–C 2.03 Å", "log10_prefactor": 14.0}, {"step": "CCHCHC* → CCHCC* + H*", "rev-vdW-DF2": [-0.03, 0.98, 3.6, 5.2, 6.4], "r²SCAN+rVV10": [-0.11, 1.03, 3.1, 4.8, 6.0], "optB88-vdW": [0.05, 1.07, 2.7, 4.5, 5.7], "RPBE": [0.05, 1.08, 2.6, 4.4, 5.6], "bonds_at_the_saddle": "C–H 1.41 Å", "log10_prefactor": 13.9}, {"step": "CCHCC* → CHC* + C2*", "rev-vdW-DF2": [-1.31, 0.26, 10.4, 10.8, 11.1], "r²SCAN+rVV10": [-1.62, 0.16, 11.5, 11.7, 11.9], "optB88-vdW": [-1.29, 0.31, 9.8, 10.4, 10.7], "RPBE": [-1.33, 0.33, 9.7, 10.2, 10.6], "bonds_at_the_saddle": "C–C 1.80 Å", "log10_prefactor": 13.1}, {"step": "CHC* → C2* + H*", "rev-vdW-DF2": [-0.15, 1.0, 3.8, 5.5, 6.7], "r²SCAN+rVV10": [-0.28, 1.04, 3.5, 5.2, 6.4], "optB88-vdW": [-0.13, 1.04, 3.5, 5.2, 6.4], "RPBE": [-0.12, 1.08, 3.0, 4.9, 6.1], "bonds_at_the_saddle": "C–H 1.61 Å", "log10_prefactor": 14.3}, {"step": "CH* → C* + H*", "times": "2", "rev-vdW-DF2": [0.11, 1.28, 0.6, 2.8, 4.4], "r²SCAN+rVV10": [0.01, 1.27, 0.7, 2.9, 4.4], "optB88-vdW": [0.17, 1.33, 0.1, 2.3, 4.0], "RPBE": [0.25, 1.32, 0.2, 2.5, 4.1], "bonds_at_the_saddle": "C–H 1.58 Å", "log10_prefactor": 14.1}, {"step": "2 C* → C2*", "rev-vdW-DF2": [-0.17, 1.71, -4.8, -1.7, 0.5], "r²SCAN+rVV10": [-0.07, 1.87, -6.5, -3.1, -0.7], "optB88-vdW": [-0.24, 1.65, -4.1, -1.1, 1.0], "RPBE": [-0.37, 1.5, -2.5, 0.2, 2.2], "bonds_at_the_saddle": "C–C 2.04 Å", "log10_prefactor": 13.4}, {"step": "2 H* → H2*", "times": "3", "rev-vdW-DF2": [1.03, 1.07, 2.5, 4.6, 6.0], "r²SCAN+rVV10": [1.21, 1.23, 0.6, 3.0, 4.8], "optB88-vdW": [1.0, 1.05, 2.8, 4.7, 6.1], "RPBE": [1.01, 1.06, 2.7, 4.7, 6.1], "bonds_at_the_saddle": "H–H 1.05 Å", "log10_prefactor": 14.0}, {"step": "H2* → H2(g)", "times": "3", "rev-vdW-DF2": [0.43, 0.43, 10.3, 11.0, 11.5], "r²SCAN+rVV10": [0.58, 0.58, 8.8, 9.7, 10.4], "optB88-vdW": [0.37, 0.37, 11.0, 11.5, 11.9], "RPBE": [0.25, 0.25, 12.2, 12.6, 12.8], "log10_prefactor": 14.8}, {"step": "W* → W(s)", "reaction_energy_eV": {"rev-vdW-DF2": -1.3, "r²SCAN+rVV10": -1.36, "optB88-vdW": -1.22, "RPBE": -1.2}}]}, {"dose": "N2O", "sum": "12 N2O(g) + 3 C2* → 6 CO2(g) + 12 N2(g)", "steps": [{"step": "N2O(g) → N2O*", "times": "12", "rev-vdW-DF2": [-0.71, 0.0, 5.1, 5.0, 5.0], "r²SCAN+rVV10": [-0.77, 0.0, 5.1, 5.0, 5.0], "optB88-vdW": [-0.72, 0.0, 5.1, 5.0, 5.0], "RPBE": [-0.27, 0.0, 5.1, 5.0, 4.8]}, {"step": "N2O* → N2* + O*", "times": "12", "note": "Its lowest proposed path had no saddle. Any further barrier is the height of a pose on that path over the lowest one.", "rev-vdW-DF2": [-5.56, 0.0, 13.0, 13.1, 13.1], "r²SCAN+rVV10": [-6.16, 0.0, 13.0, 13.1, 13.1], "optB88-vdW": [-5.51, 0.0, 13.0, 13.1, 13.1], "RPBE": [-4.82, 0.0, 13.0, 13.1, 13.1], "log10_prefactor": 13.1}, {"step": "C2* + O* → CCO*", "times": "3", "rev-vdW-DF2": [2.29, 2.89, -17.4, -12.1, -8.3], "r²SCAN+rVV10": [2.57, 3.2, -20.7, -14.8, -10.6], "optB88-vdW": [2.31, 2.9, -17.4, -12.1, -8.3], "RPBE": [2.12, 2.87, -17.2, -11.9, -8.1], "bonds_at_the_saddle": "C–O 1.58 Å", "log10_prefactor": 13.4}, {"step": "CCO* → CO* + C*", "times": "3", "rev-vdW-DF2": [-0.27, 0.83, 4.9, 6.5, 7.6], "r²SCAN+rVV10": [-0.43, 0.89, 4.3, 6.0, 7.1], "optB88-vdW": [-0.26, 0.77, 5.6, 7.0, 8.0], "RPBE": [-0.22, 0.62, 7.2, 8.3, 9.2], "bonds_at_the_saddle": "C–C 1.76 Å", "log10_prefactor": 13.8}, {"step": "N2* → N2(g)", "times": "12", "rev-vdW-DF2": [1.7, 1.7, -1.6, 1.5, 3.6], "r²SCAN+rVV10": [2.02, 2.02, -5.1, -1.4, 1.2], "optB88-vdW": [1.55, 1.55, 0.0, 2.8, 4.8], "RPBE": [0.9, 0.9, 6.9, 8.5, 9.7], "log10_prefactor": 16.4}, {"step": "C* + O* → CO*", "times": "3", "rev-vdW-DF2": [1.85, 2.49, -13.0, -8.4, -5.2], "r²SCAN+rVV10": [2.06, 2.76, -15.9, -10.8, -7.2], "optB88-vdW": [1.81, 2.45, -12.6, -8.0, -4.9], "RPBE": [1.53, 2.36, -11.6, -7.2, -4.2], "bonds_at_the_saddle": "C–O 1.88 Å", "log10_prefactor": 13.5}, {"step": "CO* + O* → CO2*", "times": "6", "rev-vdW-DF2": [1.52, 1.69, -5.3, -2.2, 0.0], "r²SCAN+rVV10": [1.7, 1.89, -7.4, -3.9, -1.4], "optB88-vdW": [1.53, 1.68, -5.2, -2.1, 0.1], "RPBE": [1.56, 1.71, -5.5, -2.4, -0.1], "bonds_at_the_saddle": "C–O 1.69 Å", "log10_prefactor": 12.7}, {"step": "CO2* → CO2(g)", "times": "6", "rev-vdW-DF2": [1.63, 1.63, -0.7, 2.3, 4.4], "r²SCAN+rVV10": [1.89, 1.89, -3.5, 0.0, 2.4], "optB88-vdW": [1.58, 1.58, -0.2, 2.7, 4.7], "RPBE": [0.7, 0.7, 9.2, 10.4, 11.3], "log10_prefactor": 16.6}]}]}, "competing_reactions": {"fastest_steps_of_each_reactant_and_ligand": {"W(C6H6)2*": [{"step": "W(C6H6)2* → W(cyclo[CCHCHCHCHCH])(C6H6)* + H*", "values": "as above"}, {"step": "W(C6H6)2* → W(C6H6)* + C6H6*", "note": "Its top isn't a converged saddle, but is held where a learned potential's was.", "rev-vdW-DF2": [-4.34, 2.4, 4.0, 5.1], "r²SCAN+rVV10": [-4.84, 0.85, 3.0, 4.5, 5.5], "optB88-vdW": [-4.17, 0.89, 2.6, 4.1, 5.2], "RPBE": [-3.4, 0.77, 3.9, 5.2, 6.2], "log10_prefactor": 12.0}, {"step": "W(C6H6)2* + O* → W(cyclo[CCHCHCHCHCH])(C6H6)* + OH*", "rev-vdW-DF2": [-3.38, 1.33, -0.5, 1.7, 3.3], "r²SCAN+rVV10": [-3.76, 1.44, -1.7, 0.7, 2.5], "optB88-vdW": [-3.27, 1.35, -0.8, 1.5, 3.1], "RPBE": [-2.47, 1.38, -1.1, 1.3, 2.9], "bonds_at_the_saddle": "C–H 1.45 Å, H–O 1.18 Å", "log10_prefactor": 13.4}, {"step": "W(C6H6)2* → W(C6H6)2(g)", "rev-vdW-DF2": [1.89, 1.89, -4.3, -0.8, 1.7], "r²SCAN+rVV10": [2.2, 2.2, -7.7, -3.6, -0.7], "optB88-vdW": [1.69, 1.69, -2.2, 1.0, 3.2], "RPBE": [0.03, 0.03, 13.0, 13.1, 13.1], "log10_prefactor": 15.8}], "N2O*": [{"step": "N2O* → NO* + N*", "note": "Its top isn't a converged saddle, but is held where a learned potential's was.", "rev-vdW-DF2": [-4.33, 0.0, 13.0, 13.1, 13.1], "r²SCAN+rVV10": [-4.78, 0.0, 13.0, 13.1, 13.1], "optB88-vdW": [-4.34, 0.0, 13.0, 13.1, 13.1], "RPBE": [-3.73, 0.0, 13.0, 13.1, 13.1], "log10_prefactor": 13.1}, {"step": "N2O* → N2* + O*", "values": "as above"}, {"step": "N2O* → N2O(g)", "rev-vdW-DF2": [0.71, 0.71, 8.0, 9.2, 10.0], "r²SCAN+rVV10": [0.77, 0.77, 7.4, 8.7, 9.6], "optB88-vdW": [0.72, 0.72, 8.0, 9.2, 10.0], "RPBE": [0.27, 0.27, 12.8, 13.1, 13.1], "log10_prefactor": 15.5}], "C6H6*": [{"step": "C6H6* → cyclo[CCHCHCHCHCH]* + H*", "rev-vdW-DF2": [-0.04, 0.84, 5.8, 7.1, 8.1], "r²SCAN+rVV10": [-0.09, 5.1, 6.5, 7.6], "optB88-vdW": [-0.04, 0.87, 5.5, 6.9, 7.9], "RPBE": [-0.03, 0.89, 5.3, 6.7, 7.7], "bonds_at_the_saddle": "C–H 1.68 Å", "log10_prefactor": 14.5}, {"step": "C6H6* → CHCHCHCHCHCH*", "rev-vdW-DF2": [-0.45, 0.97, 3.1, 4.8, 6.0], "r²SCAN+rVV10": [-0.64, 0.99, 2.8, 4.6, 5.8], "optB88-vdW": [-0.32, 1.0, 2.7, 4.5, 5.7], "RPBE": [-0.34, 1.0, 2.7, 4.4, 5.7], "bonds_at_the_saddle": "C–C 1.96 Å", "log10_prefactor": 13.3}, {"step": "C6H6* + O* → cyclo[CCHCHCHCHCH]* + OH*", "rev-vdW-DF2": [1.24, 1.49, -2.0, 0.6, 2.4], "r²SCAN+rVV10": [1.31, 1.59, -3.1, -0.3, 1.7], "optB88-vdW": [1.23, 1.54, -2.5, 0.2, 2.0], "RPBE": [1.26, 1.58, -3.0, -0.2, 1.7], "bonds_at_the_saddle": "C–H 1.58 Å, H–O 1.16 Å", "log10_prefactor": 13.7}, {"step": "C6H6* → C6H6(g)", "values": "as above"}]}, "the_precursor_alone": {"about": "One dose and purge of the precursor on the clean face at 400 °C, in rev-vdW-DF2's simulation.", "gases_given_off_less_taken_up_per_nm2": {"H2(g)": 7.0, "W(C6H6)2(g)": -1.5, "C6H6(g)": 0.73}, "left_on_each_nm2": {"C2*": 7.0}, "one_of_its_routes": "W(C6H6)2(g) → W(s) + C6H6(g) + 3 H2(g) + 3 C2*", "steps": [{"step": "W(C6H6)2(g) → W(C6H6)2*", "values": "as above"}, {"step": "W(C6H6)2* → W(cyclo[CCHCHCHCHCH])(C6H6)* + H*", "values": "as above"}, {"step": "W(cyclo[CCHCHCHCHCH])(C6H6)* → W(C6H6)* + cyclo[CCHCHCHCHCH]*", "values": "as above"}, {"step": "W(C6H6)* → W* + C6H6*", "values": "as above"}, {"step": "C6H6* → C6H6(g)", "values": "as above"}, {"step": "cyclo[CCHCHCHCHCH]* → CHCHCHCHCCH*", "values": "as above"}, {"step": "CHCHCHCHCCH* → CHCCHCHCCH* + H*", "values": "as above"}, {"step": "CHCCHCHCCH* → CHCCHCHC* + CH*", "values": "as above"}, {"step": "CHCCHCHC* → CCHCHC* + CH*", "values": "as above"}, {"step": "CCHCHC* → CCHCC* + H*", "values": "as above"}, {"step": "CCHCC* → CHC* + C2*", "values": "as above"}, {"step": "CHC* → C2* + H*", "values": "as above"}, {"step": "CH* → C* + H*", "times": "2", "values": "as above"}, {"step": "2 C* → C2*", "values": "as above"}, {"step": "2 H* → H2*", "times": "3", "values": "as above"}, {"step": "H2* → H2(g)", "times": "3", "values": "as above"}, {"step": "W* → W(s)", "values": "as above"}]}, "by_thermodynamics": {"about": "Each reactant's most favourable overall reaction by itself or with the film, whatever its rate, among the calculated solids and this network's gases, by rev-vdW-DF2's free energy at 300 °C.", "W(C6H6)2": {"reaction": "11 W(s) + W(C6H6)2(g) → 12 WC(s) + 6 H2(g)", "electronic energy, and free energy at 200, 300 and 400 °C with each gas at 1 bar, in eV": {"rev-vdW-DF2": [-8.59, -12.39, -12.88, -13.36], "r²SCAN+rVV10": [-8.09, -11.89, -12.38, -12.86], "optB88-vdW": [-8.11, -11.91, -12.4, -12.88], "RPBE": [-4.4, -8.21, -8.69, -9.18]}, "agreement": "The functionals agree on the sign at 300 °C, where they differ by up to 4.19 eV, or 36% of its mean size."}, "N2O": {"reaction": "4.362 W(s) + N2O(g) → 0.02128 W17O47(s) + 2 W2N(s)", "electronic energy, and free energy at 200, 300 and 400 °C with each gas at 1 bar, in eV": {"rev-vdW-DF2": [-4.98, -4.14, -3.96, -3.78], "r²SCAN+rVV10": [-5.13, -4.29, -4.1, -3.92], "optB88-vdW": [-5.22, -4.37, -4.19, -4.01], "RPBE": [-3.29, -2.45, -2.27, -2.09]}, "agreement": "The functionals agree on the sign at 300 °C, where they differ by up to 1.92 eV, or 53% of its mean size."}}, "decomposition_in_the_gas": {"method": "Single points in Gaussian bases in our DFT code, on PBE0-D3(BJ) structures, for the single steps that a search with the learned potential OrbMol-v2 found likeliest. Saddles have transition-state theory's rates, and bonds that break without one a ceiling, from rejoining at every collision. The rates are for 10 Pa of the vapour in 100 Pa of N2, and are forward ones alone, so less is lost where the products rejoin. Surfaces, chains and routes of several steps aren't counted, and can be far faster. Against 5 measured rates of silanes' and aluminium alkyls' eliminations at high pressure, the rates were off by a mean factor of 18.1 in ωB97M-V, 19.8 in PBE0-D3(BJ) and 86.0 in r²SCAN-D4. As free-energy barriers, in ωB97M-V, 8 differences between them of over 0.2 eV (0.68 on average) were 29% off, and 100% had the right sign. So ωB97M-V missed our pass mark (tenfold, with differences under 50% off and 85% right in sign). No transition metal's rate was checked, nor the slowing at low pressure. These rates aren't in the simulation.", "W(C6H6)2": {"fastest_at_400_°C": "W(C6H6)2 → W(C6H6) + C6H6", "log10 of a ceiling on the calculated channels' forward rate per second at 200, 300 and 400 °C": {"ωB97M-V": [-22.9, -15.5, -10.2], "PBE0-D3(BJ)": [-22.8, -15.4, -10.2], "r²SCAN-D4": [-22.5, -15.1, -10.0], "ωB97M(2)": [-27.0, -18.9, -13.1]}}, "N2O": {"fastest_at_400_°C": "N2O → N2 + O", "doubts": ["Some of these results are doubtful; see the notes after them."], "log10 of a ceiling on the calculated channels' forward rate per second at 200, 300 and 400 °C": {"ωB97M-V": [-8.2, -5.2, -3.2], "PBE0-D3(BJ)": [-12.3, -8.5, -5.9], "r²SCAN-D4": [-14.2, -10.2, -7.3], "ωB97M(2)": [-8.5, -5.5, -3.4], "CCSD(T)": [-7.4, -4.6, -2.6]}, "notes_on_the_results": {"doubts": ["The fastest channel, N2O → N2 + O, needs a change of spin, so its real rate may be lower by many powers of ten."]}}}}, "simulated_growth": {"about": "Simulated every 25 °C. Growth is the metal's atoms a nm² in the last cycle, and counts from 0.15. It's unlimited, as in chemical vapour deposition, if it's over 30 or if a dose of the precursor by itself still deposits over a quarter as much after 200 to 1,900 s of it, on the shared steps, which lack any traps or routes that this cycle's add. That deposit may then still be changing, by tenfold or more. What one reactant deposits otherwise is named at about that share, and etching is a net loss of the metal. Such rates assume an endless supply of gas. Self-limited growth needn't be saturated, since the cycle may clear the residues that stop a reactant by itself. A window is where growth is self-limited, the metal's share of the deposit is within 9 at.% of the film's, the precursor doesn't go on depositing with its residues, and no foreign solid is named. One is named only if it's favoured at the end of every dose (in unlimited growth, of the precursor's), among the elements and the incomplete set of compounds, nearly all binary, that were calculated. The face also has to hold over one atom a nm² of each of its foreign elements, even if only in whole ligands, so a solid may be favoured within a window too. Of several, the one that gains most for each of its atoms is named, though another may be more stable. All four functionals put every checked deposition from a halide, a carbonyl or RuO4 too far uphill, by about half of its enthalpy's mean size, so a lack of growth, or etching, may be false even where they agree.", "doubt": "The precursor's carbon has no sink in the model's main runs, so any that stays shuts the face, and limits the growth by assumption. A lack of deposition by the precursor alone, or a window's upper end, is therefore no sign that it's stable. In the other limit, if its carbon can also become graphite with no barrier, which may be too easy, the precursor alone first goes on depositing at 200 °C in rev-vdW-DF2. Only bare C atoms and chains become graphite, so any other fragments can jam the face, and delay that by over 100 K. Near or below the simulated amounts of O*, DFT's layers rebuild the face or react, so their saturation is unsure, and a real face may go on reacting. Whether rev-vdW-DF2 has a window rests on which adsorbates are assumed to crowd each other.", "rev-vdW-DF2": {"outcomes": {"50 to 350 °C": "no growth of W, with solid W17O47 favoured", "375 °C": "self-limited growth, with solid W17O47 favoured", "400 to 650 °C": "self-limited growth"}, "°C": [100, 150, 200, 250, 300, 350, 400], "W in a cycle": [0, 0, 0, 0, 0, 0, 2.8], "W from the precursor alone, with no sink for its carbon": [0, 0, 0, 0, 0, 0, 0], "W from the precursor alone, if its residues can form solids, and its carbon graphite, with no barrier": [0, 0, 3.9, 260, 720, 500, 290], "C left in broken ligands by its first dose": [8.3, 8.3, 8.3, 15, 14, 14, 14], "at_350_°C_where_the_cycles_give_no_growth": {"left_on_each_nm2": {"O*": 19, "WO(C6H6)*": 1.9}}}, "r²SCAN+rVV10": {"outcomes": {"50 to 75 °C": "no growth of W, with solid W17O47 favoured", "100 °C": "no growth of W, with solid WO3 favoured", "125 °C": "no growth of W, with solid W17O47 favoured", "150 °C": "no growth of W, with solid WO3 favoured", "175 to 400 °C": "no growth of W, with solid W17O47 favoured", "425 to 450 °C": "self-limited growth, with solid W17O47 favoured", "475 °C": "self-limited growth, with solid WO2 favoured", "500 to 650 °C": "self-limited growth"}, "°C": [100, 150, 200, 250, 300, 350, 400], "W in a cycle": [0, 0, 0, 0, 0, 0, 0], "W from the precursor alone, with no sink for its carbon": [0, 0, 0, 0.021, 0, 0, 0], "W from the precursor alone, if its residues can form solids, and its carbon graphite, with no barrier": [0, 0, 0.024, 1.6, 90, 140, 100], "C left in broken ligands by its first dose": [8.3, 8.3, 8.3, 12, 13, 14, 14], "at_400_°C_where_the_cycles_give_no_growth": {"left_on_each_nm2": {"O*": 19, "WO(C6H6)*": 1.9}}}, "optB88-vdW": {"outcomes": {"50 to 325 °C": "no growth of W, with solid W17O47 favoured", "350 °C": "self-limited growth, with solid W17O47 favoured", "375 to 650 °C": "self-limited growth"}, "°C": [100, 150, 200, 250, 300, 350, 400], "W in a cycle": [0, 0, 0, 0, 0, 1.8, 2.7], "W from the precursor alone, with no sink for its carbon": [0, 0, 0, 0, 0, 0, 0], "W from the precursor alone, if its residues can form solids, and its carbon graphite, with no barrier": [0, 1.4, 15, 140, 180, 120, 79], "C left in broken ligands by its first dose": [8.3, 14, 14, 14, 13, 13, 13], "at_325_°C_where_the_cycles_give_no_growth": {"left_on_each_nm2": {"O*": 19, "WO(C6H6)*": 1.9, "CN*": 0.065}}}, "RPBE": {"outcomes": {"50 to 200 °C": "no growth of W, with solid WO3 favoured", "225 to 400 °C": "no growth of W, with solid W17O47 favoured", "425 to 625 °C": "no growth of W", "650 °C": "self-limited growth"}, "°C": [100, 150, 200, 250, 300, 350, 400], "W in a cycle": [0, 0, 0, 0, 0, 0, 0.012], "W from the precursor alone, with no sink for its carbon": [0, 0, 0, 0, 0, 0, 0.0057], "W from the precursor alone, if its residues can form solids, and its carbon graphite, with no barrier": [0, 0, 0, 0, 0, 0, 0.0057], "C left in broken ligands by its first dose": [0, 0, 0, 0.0078, 0.019, 0.04, 0.078], "at_400_°C_where_the_cycles_give_no_growth": {"left_on_each_nm2": {"O*": 14}, "most_limiting_step": "W(C6H6)2* → W(cyclo[CCHCHCHCHCH])(C6H6)* + H*, in the dose and purge of W(C6H6)2. Its barrier on the bare face is 0.66 eV. Made ten times faster both ways, it raises the growth a few cycles later from 0.012 to 0.11, the most of 27 tried that pile up no residue. Over the last 20 of 200 more cycles the mean growth is 0.099 with that haste, and 0.012 without."}}, "rev-vdW-DF2, if every adsorbate crowds every other": {"50 to 75 °C": "no growth of W, with solid W17O47 favoured", "100 to 125 °C": "no growth of W", "150 to 275 °C": "no growth of W, with solid C favoured", "300 to 650 °C": "no growth of W, with solid W17O47 favoured"}}, "one_simulated_cycle": {"about": "Cycle 46 of rev-vdW-DF2's simulation at 400 °C, on each nm². Only the largest amounts are given.", "doses": [{"dose": "W(C6H6)2", "gases_given_off_less_taken_up": {"H2(g)": 8.6, "W(C6H6)2(g)": -2.8, "C6H6(g)": 2.7, "CO2(g)": 2.1, "CO(g)": 1.1}, "left_after_its_purge": {"O*": 14, "C2*": 6.9, "C*": 0.12}}, {"dose": "N2O", "gases_given_off_less_taken_up": {"N2O(g)": -23000, "N2(g)": 23000, "O2(g)": 12000, "CO2(g)": 14}, "left_after_its_purge": {"O*": 19}}]}, "simulated_window_up_to_400_°C": {"rev-vdW-DF2": "400 °C", "r²SCAN+rVV10": "none", "optB88-vdW": "375 to 400 °C", "RPBE": "none", "agreement": "The functionals disagree on whether there is one.", "rev-vdW-DF2, if every adsorbate crowds every other": "none", "what the precursor's own deposition leaves of each window if its carbon can also become graphite with no barrier": {"rev-vdW-DF2": "none", "optB88-vdW": "none"}, "caveat": "Within rev-vdW-DF2's window, a long dose of the precursor by itself favours solid WC. It might go on decomposing on that solid, which the model can't show, so a real window may end far lower.", "solids_within_a_cycle": "At 400 °C rev-vdW-DF2 favours solid WC after W(C6H6)2, by 0.41 eV an atom; and W17O47 after N2O, by 1.65 eV an atom. The model keeps such atoms on top, for another dose to remove, so a real film may be less pure, or that solid.", "self-limited growth, without the window's other conditions": {"rev-vdW-DF2": "375 to 400 °C", "r²SCAN+rVV10": "none", "optB88-vdW": "350 to 400 °C", "RPBE": "none"}}}